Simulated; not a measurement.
{"formula": "Rb2Li3GaO4", "space_group": "Ibam", "property": "effective masses", "method": {"name": "r²SCAN without spin–orbit coupling or phonons, as the bare bands' conductivity masses, averaged over each edge's carriers at 300 K", "program": "The DFT code and BoltzTraP2 26.3.1", "known_error": "We have no test on bands as narrow as its holes', whose masses depend strongly on the functional, and whose real carriers often hop as small polarons, while in our tests the electrons' masses of 12 semiconductors were 8% off HSE06's."}, "notes": ["A carrier's mass is the harmonic mean over directions.", "The distance to the next band is the least at one k-point, among the states within 0.1 eV of the edge.", "Coordinates of k are in the reciprocal axes of the conventional cell.", "The remaining notes are on the crystal's structure and ground state.", "The gap in r²SCAN is typically 20 to 30% too narrow, by our tests."], "caution": "Some of these results are doubtful; see the notes after them.", "structure": {"cell": {"a": 4.891, "b": 9.716, "c": 11.381}, "sites": [["Rb", "8j", 0.2327, 0.1295, 0], ["Li", "4a", 0, 0, 0.25], ["Li", "8g", 0, 0.2399, 0.25], ["Ga", "4b", 0.5, 0, 0.25], ["O", "16k", 0.2348, 0.3811, 0.17]], "relaxed_in": "r²SCAN", "starting_structure": "a calculated one from the Materials Project"}, "values": {"electron_mass_mₑ": 0.44, "electron_masses_by_direction_mₑ": {"along c": 0.4, "along b": 0.46, "along a": 0.47}, "electron_density_of_states_mass_mₑ": 0.44, "effective_density_of_conduction_states_at_300_K_per_cm3": 7.2e+18, "conduction_bottom_at": "Γ", "distance_to_the_next_conduction_band_eV": 1.76, "hole_mass_mₑ": 4.0, "hole_masses_by_direction_mₑ": {"along a": 3.4, "along b": 4.0, "along c": 4.7}, "hole_density_of_states_mass_mₑ": 5.9, "effective_density_of_valence_states_at_300_K_per_cm3": 3.6e+20, "valence_top_at": "zone-boundary point k = (0, 0, 1)", "distance_to_the_next_valence_band_eV": 0.03}, "ground_state": {"method": "r²SCAN", "program": "dft", "energy_above_hull_meV_per_atom": 0, "magnetic_order": "none"}, "notes_on_the_results": {"notes": ["HSE06 puts the valence top near k = (0.45, 0, 0), so the holes' masses may differ from these."]}, "run_times": {"this_property": ["r²SCAN single point with band energies, 5 runs (20 atoms, 45 k-points): from 6 s (bands at 54 k-points) to 16 s (bands at 320 k-points) on 16 vCPUs (AMD EPYC), summing to 60 s.", "BoltzTraP2, band interpolation and Boltzmann transport (20 atoms, 9 bands, 544 irreducible k-points): 8 s on 4 vCPUs (AMD EPYC).", "Together these used 17 vCPU-minutes."]}}